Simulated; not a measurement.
{"title": "Diffusion of Ni through WSi₂, by Si vacancies", "series": ["Guests in WSi₂, on the Si site", "Ni in silicides, on a non-metal's site"], "method": "Plane-wave PAW DFT in our DFT code, in a neutral periodic cell of the ideal crystal, of fixed size, at 0 K, with no zero-point energy or spin–orbit coupling. The learned potential PET-OMat-S 1.0 proposed starting structures, and gives none of the values. r²SCAN relaxed them with quicker settings: a 2×2×2 k-mesh, a smearing of 0.2 eV, coarser grids, larger cores for a host's late metals, and plane waves that fade out around 390 eV. r²SCAN's energies are single points at those structures, on a 5×5×5 mesh (interpolated from a coarser one) with that cutoff at 510 eV and a search for lower electronic and magnetic states, and are extrapolated from a smearing of 0.1 eV to none. PBEsol, RPBE and optB86b-vdW gave single points on the coarse mesh, with spin only where r²SCAN has moments and with those structures stretched to each one's own lattice, and take r²SCAN's correction for the mesh.", "search": "The potential found 16 forms and tried 62 paths between them. r²SCAN then made 15 relaxations, screened the saddles that could matter by single points, and made 6 climbing-image elastic bands, from bent starts. No saddle's vibrations were calculated. The search allows one vacancy, within 4.7 Å of the guest, and at most one host atom on a wrong site, so it leaves out clusters of vacancies. This is diffusion through the perfect lattice, while in a real film grain boundaries are often much faster.", "definitions": "The migration barrier is the highest saddle of the lowest path found on which the guest can travel without end, over the defect's lowest form. The pair has to travel as a whole, so the vacancy must also get round the guest, or leave it and come back. A binding energy is positive where the two attract. The activation energies are the highest saddle over the lone guest on its site, with and without the cost of making the vacancy, and hold at low temperature while few guests are paired. But where a vacancy costs less than the binding energy, most guests on these sites are paired in equilibrium, so the one with equilibrium vacancies counts from the pair, and equals the migration barrier. Clusters aren't allowed for. A guest that prefers another sort of site has to pay that difference too. A removed host atom goes to a reservoir at either of two limits. Each is where the host meets that pure element (body-centred cubic W; diamond-cubic Si) or, if that comes first, where the other element's vacancies cost nothing. Each method has its own limits, which are named as in r²SCAN. These are outer bounds, which ignore antisites, the host's other compounds and any that the guest would form. A relaxation volume is by how much the defect would swell the crystal at a fixed shape (which the bulk modulus also assumes), and directions are on the conventional cell's three axes.", "known_errors": "Against measurements, the main method's activation energies with equilibrium vacancies, taken at a pure element's chemical potential or midway between the two and not at these records' narrower limits, were 51% off on average (2.25 eV, and at worst 101% too high, for Mo in MoSi₂) for 10 cases in TiC, ZrC, NbC, NiAl, MoSi₂, TiSi₂, CoSi₂ and TiN, and 9 were too high. That misses our mark for the values. The other functionals erred alike. The cell's size and the search's limits explain a part. The rest, which wasn't tested, is probably that real samples are off stoichiometry, and diffuse by clusters of defects or along boundaries. So diffusion in a real film may be many decades faster. The barrier wasn't checked apart from the other terms. In tests, a final mesh 1.6 times as dense moved 9 barriers by 0.01 eV on average (0.4% of their size, and 0.03 eV at most), and 21 vacancies' formation energies by 0.03 eV on average (1.4% of their size, and 0.13 eV at most). Cells of twice the size moved 14 barriers by 0.09 eV on average (3.0% of their size, and 0.39 eV at most), and 12 vacancies' formation energies by 0.07 eV on average (2.3% of their size, and 0.29 eV at most). VASP in our DFT code's place moved 7 barriers by 0.01 eV on average (0.3% of their size, and 0.02 eV at most), and 4 vacancies' formation energies by 0.01 eV on average (0.3% of their size, and 0.02 eV at most). The search can miss a lower path or form. Of 53 routes that a test searched again, twice as hard and with other potentials, 4 ended with a saddle or a resting form over 0.1 eV lower, and 2 with one that much higher, by up to 23% of the barrier. Binding energies are less sure in proportion. The denser mesh moved 7 of them by 0.03 eV on average (9% of their size, and 0.06 eV at most), and the larger cells moved 10 by 0.04 eV (10%, and 0.14 eV at most).", "doubts": ["Some of these results are doubtful; see the notes after them."], "host": {"name": "WSi₂", "structure": "tetragonal MoSi₂ type", "space_group": "I4/mmm (139)", "r²SCAN lattice constants, Å": [3.212, 3.212, 7.804], "r²SCAN bulk modulus, GPa": 234, "supercell": "192 sites, at least 15.03 Å from their images", "formation energy, eV per atom": {"r²SCAN": -0.31, "PBEsol": -0.45, "RPBE": -0.3, "optB86b-vdW": -0.31}, "r²SCAN mean Bader charges, e": {"W": 0.1, "Si": -0.05}, "r²SCAN chemical potentials, in eV from the pure elements'": {"Si-rich": {"W": -0.93, "Si": 0.0}}}, "values": {"migration barrier, eV": {"r²SCAN": 0.44, "PBEsol": 0.55, "RPBE": 0.47, "optB86b-vdW": 0.5}, "vacancy's formation energy, eV": {"against pure Si": {"PBEsol": 2.3, "RPBE": 1.8, "optB86b-vdW": 1.94}, "Si-rich": {"PBEsol": 2.3, "RPBE": 1.8, "optB86b-vdW": 1.94}}, "activation energy with equilibrium vacancies, eV": {"Si-rich": {"r²SCAN": 2.94, "PBEsol": 3.23, "RPBE": 2.65, "optB86b-vdW": 2.84}}, "binding energy of the lowest pair, eV": {"r²SCAN": -0.47, "PBEsol": -0.38, "RPBE": -0.38, "optB86b-vdW": -0.39}, "activation energy at a fixed concentration of vacancies, eV": {"r²SCAN": 0.91, "PBEsol": 0.93, "RPBE": 0.85, "optB86b-vdW": 0.9}, "r²SCAN binding energy of a pair 4.51 Å apart, eV": -0.47, "the path's highest hop that moves the guest": {"in which": "the guest moves 2.31 Å", "its top over the lowest pair, eV": {"r²SCAN": 0.44, "PBEsol": 0.55, "RPBE": 0.47, "optB86b-vdW": 0.5}}, "directions": "That barrier is for travel within the (0 0 1) plane or any equivalent. A vacancy that goes further than 4.7 Å from the guest wasn't tried, and might open more directions at that barrier.", "migration barrier in all three dimensions (an upper bound), eV": {"r²SCAN": 2.26, "PBEsol": 2.36, "RPBE": 2.16, "optB86b-vdW": 2.17}}, "rates": {"about": "Each is log₁₀ of a rate in s⁻¹, as ν exp(−E/kT) with that functional's energy. ν is 2.3 THz, the frequency in a sine-shaped well of the limiting hop's r²SCAN height, length and mass. That leaves out the entropy and the number of equivalent hops, which can add two or more decades, and an error of 0.1 eV is 0.75 decades at 400 °C.", "one pair's passages over the highest saddle": {"100 °C": {"r²SCAN": 6.4, "PBEsol": 4.9, "RPBE": 6.0, "optB86b-vdW": 5.6}, "400 °C": {"r²SCAN": 9.0, "PBEsol": 8.2, "RPBE": 8.8, "optB86b-vdW": 8.6}, "800 °C": {"r²SCAN": 10.3, "PBEsol": 9.8, "RPBE": 10.1, "optB86b-vdW": 10.0}}}, "the lowest form, in r²SCAN": {"form": "The guest is on a site of Si, 0.08 Å from its centre. Empty site: Si (4.6 Å from the guest).", "guest's nearest atoms' distances, Å": {"Si": [2.43, 2.45, 2.45, 2.49, 2.58, 3.15, 3.15], "W": [2.64, 2.65, 2.67, 2.68, 2.69]}, "guest's Bader charge, e": -0.31, "guest's Bader volume, Å³": 11.1, "guest's moment, μB": 0.0, "relaxation volume, Å³": -2.3}, "the highest saddle, in r²SCAN": {"on a hop in which": "the guest moves 2.31 Å", "guest's nearest atoms' distances, Å": {"Si": [2.42, 2.42, 2.63, 2.64, 2.97, 3.0], "W": [2.48, 2.5, 2.92, 2.92]}, "guest's Bader charge, e": -0.06, "guest's Bader volume, Å³": 12.4, "guest's moment, μB": 0.75, "relaxation volume, Å³": -1.2}, "path": {"about": "Energies here are r²SCAN's with the quicker settings, over form A, which is the lowest with the final ones. These hops can be repeated without end, and each round advances the guest by 1.61 Å along [1 0 0] on average.", "forms": {"A": {"energy, eV": 0.0, "form": "The guest is on a site of Si, 0.08 Å from its centre. Empty site: Si (4.6 Å from the guest)."}, "B": {"energy, eV": 0.16, "form": "The guest is on a site of Si, 0.16 Å from its centre. Empty site: Si (2.5 Å from the guest)."}, "C": {"energy, eV": 0.17, "form": "The guest is on a site of Si, 0.09 Å from its centre. Empty site: Si (3.1 Å from the guest)."}}, "hops": [{"from": "B", "to": "C", "in which": "an atom of Si moves 2.23 Å", "top, eV": 0.42}, {"from": "C", "to": "B", "in which": "an atom of Si moves 2.23 Å", "top, eV": 0.42}, {"from": "B", "to": "B", "in which": "the guest moves 2.31 Å", "top, eV": 0.49}]}, "notes_on_the_results": {"doubts": ["With the quicker settings r²SCAN also found a structure 0.11 eV under the lowest pair, in which the defect has come apart or disordered the host. It isn't counted.", "In r²SCAN the guest and a vacancy on the Si sites still repel by 0.47 eV when 4.51 Å apart. If that comes from the cell's size, that site's solution, binding and activation energies are off by up to as much."]}, "run_times": ["r²SCAN relaxation of the perfect supercell, in our DFT code (192 atoms): 130 s on 16 vCPUs (AMD EPYC).", "r²SCAN single points at the full cutoff, on the fine mesh with a search for lower electronic states, and on the coarse mesh, in our DFT code, 8 runs (191 to 192 atoms): 855 to 1,875 s each on 32 vCPUs (AMD EPYC, Intel Xeon).", "single points in PBEsol, RPBE, optB86b-vdW, in our DFT code, 2 runs (191 to 192 atoms): 259 to 275 s each on 8 vCPUs (AMD EPYC).", "relaxations of a reference crystal or molecule in each functional, in our DFT code, 8 runs (1 to 8 atoms): 6 to 63 s each on 8 vCPUs (AMD EPYC).", "a search for forms and paths with the learned potential PET-OMat-S 1.0, which only proposes structures (191 atoms): 809 s on 8 vCPUs (AMD EPYC).", "a stretch of the search for the lowest path, which is many r²SCAN relaxations and elastic bands, in our DFT code, 6 runs (191 atoms): 2,491 to 14,520 s each on 16 vCPUs (AMD EPYC).", "single points in PBEsol, RPBE, optB86b-vdW, in our DFT code, 2 runs (191 to 192 atoms): 1,119 to 6,378 s each on 16 vCPUs (AMD EPYC).", "a search for single sites' forms with the learned potential PET-OMat-S 1.0, which only proposes structures, 2 runs (191 to 192 atoms): 65 to 248 s each on 4 vCPUs (Intel Xeon).", "r²SCAN relaxations of one site, in our DFT code, 2 runs (191 to 192 atoms): 141 to 877 s each on 8 vCPUs (AMD EPYC)."]}